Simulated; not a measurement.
{"formula": "Co2TiSi", "space_group": "Fm-3m", "property": "relaxed structure and ground state", "method": {"name": "PBE+D3", "program": "dft", "in_general": "The crystal is relaxed with density functional theory in a plane-wave PAW code, using PBE+D3, with spin. That is PBE, a GGA functional, with the D3(BJ) correction for dispersion forces. DFT starts from a learned potential's guess (PET-MAD or PET-OMat) where that lies near the starting structure, and from the starting structure too where the guess goes far. A few collinear magnetic orders are tried wherever a moment survives, and the relaxation keeps the starting symmetry unless such an order lowers it. All this is at 0 K, for perfectly ordered crystals, without zero-point energy, spin–orbit coupling or a Hubbard U."}, "values": {"volume_Å3_per_atom": 11.47, "density_g_per_cm3": 7.01, "formation_energy_eV_per_atom": -0.754, "band_gap_eV": 0.0, "magnetic_order": "ferromagnetic", "net_spin_moment_μB_per_formula_unit": 2.0, "largest_atomic_spin_moment_μB": 1.01}, "structure": {"cell": {"a": 5.683}, "sites": [["Co", "8c", 0.25, 0.25, 0.25], ["Ti", "4a", 0, 0, 0], ["Si", "4b", 0.5, 0.5, 0.5]], "relaxed_in": "PBE+D3", "starting_structure": "a calculated one from the Materials Project", "before_relaxation": {"space_group": "Fm-3m", "cell": {"a": 5.716}, "sites": [["Co", "8c", 0.25, 0.25, 0.25], ["Ti", "4a", 0, 0, 0], ["Si", "4b", 0.5, 0.5, 0.5]]}}, "notes_on_the_results": {"notes": ["Relaxed Co₂TiSi: space group Fm-3m, 4 atoms in the primitive cell, 11.47 Å³ per atom, 7.01 g/cm³", "Neighbours: Co has 4 Ti at 2.46 Å, 4 Si at 2.46 Å and 6 Co at 2.84 Å. Ti has 8 Co at 2.46 Å and 6 Si at 2.84 Å. Si has 8 Co at 2.46 Å and 6 Ti at 2.84 Å.", "Formation energy: −0.754 eV per atom, from ferromagnetic hcp Co (space group P6_3/mmc), ω-Ti (space group P6/mmm; PBE+D3 puts this form 15 meV per atom lower than hcp Ti) and Si (space group Fd-3m).", "Magnetism: ferromagnetic, with a net moment of 2.00 μB per formula unit (μ₀M = 0.508 T). The moments within atomic spheres, whose radii are about 0.4 of each atom's shortest bond and so grow with it, are Co 1.01 μB.", "This is the lowest state found from eight collinear starts. On the structure relaxed from parallel spins, rougher runs with fewer k-points give the states these energies in meV per Co, by the share of Co–Co pairs that are opposed: parallel, 0; 1/6 at 2.84 Å, +39; half at 2.84 Å (0.6 μB on Co), +57; 1/3 at 2.84 Å (0.7 μB on Co), +71. With each relaxed and with the full k-points, the best other state of short period lies 55 meV per Co higher. An order that turns over less often, as with two layers up and two down, or unevenly, as with one spin in four, lies closer to parallel spins, at +34 meV per Co with the full k-points, but isn't counted as the best other state. The list leaves out further states, from +77 up.", "Band gap (PBE+D3): none, so it is a metal. Its electrons could fill whole bands, but these overlap the next by at least 0.82 eV. The density of states at the Fermi level, averaged over about 0.1 eV, is 0.25 per eV per atom. Its spin polarisation is 93%, in favour of the majority spin. It is a half-metal: the minority spin has a gap of 0.81 eV, with the Fermi level 0.69 eV above the gap's lower edge. But the average reaches an edge of that gap, so the polarisation isn't a half-metal's 100% in the other spin, and the crystal may only be near one."]}, "run_times": {"this_calculation": ["PBE+D3 single point, 10 runs: from 3 s (4 atoms, 9×9×9 k-mesh, light settings) to 33 s (16 atoms, 486 k-points, spin-polarised) on 4 vCPUs, summing to 97 s.", "PBE+D3 relaxation, 3 runs (spin-polarised): from 8 s (4 atoms, 9×9×9 k-mesh, 5 steps) to 19 s (8 atoms, 392 k-points, 6 steps) on 4 vCPUs, summing to 40 s.", "PBE+D3 relaxation, 2 runs (spin-polarised, 5 steps): 8 s (8 atoms, 972 k-points) and 16 s (16 atoms, 196 k-points) on 16 vCPUs.", "PBE+D3 single point, 3 runs (spin-polarised, light settings): from 7 s (8 atoms, 432 k-points) to 21 s (4 atoms, 9×9×9 k-mesh) on 4 vCPUs, summing to 36 s.", "PBE+D3 single point with band energies, 2 runs (4 atoms, 17×17×17 k-mesh, spin-polarised): 8 s (bands at 5 k-points) and 10 s (bands at 145 k-points) on 4 vCPUs (Intel Xeon).", "s-dftd3, D3 dispersion energies at several volumes (4 atoms): 1 s on 4 vCPUs (Intel Xeon).", "Together these used 19 vCPU-minutes."]}}